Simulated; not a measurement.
{"formula": "Y2WO6", "space_group": "P2_12_12_1", "property": "point defect", "of": {"defect": "W on Y's site", "site": ["Y", "4a", 0.0196, 0.103, 0.4656]}, "method": {"name": "HSE06 supercell at one k-point, with the atoms held where r²SCAN left them after a search in PBEsol, and corrected for its size", "program": "VASP 6.6.1, with our DFT code for the band gap and the permittivities, and pydefect 0.10.1 for the correction"}, "notes": ["Where W has a partly filled d or f shell, its levels are less sure, since its structures and spins come from semilocal functionals, and a hybrid too can misplace such a shell.", "Each charge's spin was chosen at a k-point that splits degenerate levels, and in PBEsol unless another came close there, so a higher one may be the true one. Only the nearest neighbours are listed, so longer bonds may be left out.", "The remaining notes are on the crystal's structure and ground state.", "A real form can lie above another if it is made at high pressure or temperature. DFT can also misrank two forms, as r²SCAN puts rutile above anatase, and hcp Co above bcc.", "In a wide-gap oxide of Ti, V, Nb, Ta, Mo or W, the gap in r²SCAN is typically 0 to 15% below the measured edge of absorption, by our tests."], "caution": "Some of these results are doubtful; see the notes after them.", "structure": {"cell": {"a": 5.22, "b": 9.049, "c": 9.905}, "sites": [["Y", "4a", 0.0196, 0.103, 0.4656], ["Y", "4a", 0.0369, 0.2195, 0.8719], ["W", "4a", 0.0392, 0.495, 0.3471], ["O", "4a", 0.0827, 0.8439, 0.0307], ["O", "4a", 0.1749, 0.9528, 0.2965], ["O", "4a", 0.1831, 0.6374, 0.8194], ["O", "4a", 0.1932, 0.6392, 0.2365], ["O", "4a", 0.2307, 0.1129, 0.0679], ["O", "4a", 0.2525, 0.4102, 0.9936]], "relaxed_in": "r²SCAN", "starting_structure": "a measured one from the Crystallography Open Database"}, "values": {"host_band_gap_eV": 4.99, "stable_charges": null, "transition_levels": [{"charges": "+3/+2", "above_valence_band_eV": 3.14, "below_conduction_band_eV": 1.85}, {"charges": "+2/+1", "above_valence_band_eV": 3.54, "below_conduction_band_eV": 1.44}, {"charges": "+1/0", "above_valence_band_eV": 3.93, "below_conduction_band_eV": 1.06}, {"charges": "0/-2", "above_valence_band_eV": null, "below_conduction_band_eV": null}, {"charges": "-2/-3", "above_valence_band_eV": 4.53, "below_conduction_band_eV": 0.45}]}, "ground_state": {"method": "r²SCAN", "program": "our DFT code", "energy_above_hull_meV_per_atom": 16, "magnetic_order": "none"}, "notes_on_the_results": {"notes": ["Charges from +3 to −3 were calculated, in a supercell of 72 atoms whose images lie 10.4 Å apart. There, at one mean-value k-point, away from Γ, VASP relaxed 30 defect structures with PBEsol, and then, with r²SCAN, the best at each charge that the defect held. A relaxation stops, often at its first step in the second functional, once it is predicted to gain under 4 meV more in the first or 8 meV in the second, and that gain is counted. One that runs out of steps may have up to 50 meV left. The size correction (after Kumagai and Oba) uses a static permittivity of 16.9 to 19.6 by axis. Of two sites it is on the one that is lowest at a charge of +3, by 0.31 eV in PBEsol. Its other charges were started only there, and on another site its levels may differ.", "VASP then ran HSE06 on seven of the defect's structures and on the perfect cell, with the atoms held. Those are the states that were stable in r²SCAN or might become so, with any other spin that lay lowest in PBEsol but that neither of the two could hold, and the hybrid hasn't tested any other charge. The valence-band top is the perfect cell's highest level, moved by r²SCAN's step from its k-point to the true top, and the gap of 5.0 eV is HSE06's by our DFT code. These values leave out spin–orbit coupling, which narrows the ground state's gap by 0.08 eV.", "The study in r²SCAN has these doubts. The closed shell at a charge of −1 came out unstable beside a stable open one, from whose structure it wasn't started. So a lower form or spin of it may have been missed, and its energy and levels aren't settled. The hybrid ran only on its structures, so a level beside a charge of −1 isn't settled here either.", "As the Fermi level rises through the gap, the defect's charge seems to go from +3 to +2, then +1, then 0, then −2, then −3. (+3/+2) lies 3.14 eV above the valence-band top and 1.85 eV below the conduction-band bottom. (+2/+1) lies 3.54 eV above the valence-band top and 1.44 eV below the conduction-band bottom. (+1/0) lies 3.93 eV above the valence-band top and 1.06 eV below the conduction-band bottom. (0/−2) isn't settled, and came out 4.20 eV above the valence-band top and 0.78 eV below the conduction-band bottom. It takes more than one electron at once (negative U), and there the charge −1 lies 0.31 eV higher. (−2/−3) lies 4.53 eV above the valence-band top and 0.45 eV below the conduction-band bottom.", "Counting from the valence-band top, the study from r²SCAN's energies, in the same gap, has (+3/+2) at 3.25 eV; (+2/+1) at 3.58 eV; (+1/0) at 3.92 eV; (0/−2) at 4.24 eV; (−2/−3) at 4.46 eV. Not all of that study's levels are settled.", "At a charge of +3, it has 6 O at 1.82 to 2.13 Å, where Y had 7 O at 2.23 to 2.56 Å (of which 1 O is now 3.07 Å away), and lies 0.3 Å off the site. At a charge of +2, with one unpaired electron and 80% of the atoms' spin on one W, it has 6 O at 1.90 to 2.12 Å, where Y had 7 O at 2.23 to 2.56 Å (of which 1 O is now 2.98 Å away). At a charge of +1, it has 5 O at 1.78 to 2.03 Å, where Y had 7 O at 2.23 to 2.56 Å (of which 2 O are now 3.02 to 3.43 Å away), and lies 0.8 Å off the site, and one O atom has moved 1.1 Å towards the defect's site. At a charge of 0, with one unpaired electron and 70% of the atoms' spin on one W, it has 6 O at 1.93 to 2.31 Å, where Y had 7 O at 2.23 to 2.56 Å (of which 2 O are now 3.01 to 3.38 Å away), and lies 0.7 Å off the site, and one O atom has moved 0.9 Å towards the defect's site. At a charge of −2, with one unpaired electron and 69% of the atoms' spin on one W, it has 5 O at 1.98 to 2.10 Å, where Y had 7 O at 2.23 to 2.56 Å (of which 3 O are now 3.30 to 3.71 Å away), and lies 1.2 Å off the site.", "At a charge of −1, HSE06 leaves a force of 0.8 eV/Å, net of any in the perfect cell, on an atom of a localised state that misses being stable by 0.31 eV, so that state might gain up to some tenths of an eV by relaxing.", "In the study in r²SCAN, the last electron at a charge of −3 is bound hardly more deeply, if at all, than one that traps itself in the perfect crystal, which gains 0.71 eV with its self-interaction avoided. So it may belong or pass to the host, and that charge may not be stable. In such a compound of W, HSE06's gap may be too wide as well as too narrow, and the levels' depths err with it.", "The remaining notes are on the crystal's structure and ground state.", "The crystal lies 16 meV per atom above another structure of this formula, one from the Materials Project in space group P2/c."], "on_the_method": {"known_error": "This sort of defect wasn't checked systematically, but donors' levels deeper than 0.1 eV were 0.3 eV from measured ones on average, and anion vacancies' 0.5 eV."}}, "run_times": {"this_property": ["Our DFT code, r²SCAN single point (36 atoms, 24 k-points): 27 s on 4 vCPUs (AMD EPYC).", "Our DFT code, HSE06 single point with band energies (36 atoms, 12 k-points, bands at 3 k-points): 3.7 min on 16 vCPUs (AMD EPYC).", "Our DFT code, r²SCAN single point with band energies (36 atoms, 54 k-points, bands at 4 k-points): 15 s on 16 vCPUs (AMD EPYC).", "Our DFT code, r²SCAN DFPT Γ-point phonons, permittivity and Born charges with their ground state (36 atoms, 24 k-points, further k-points of its own for the field's response): 2.8 min on 16 vCPUs (AMD EPYC).", "pydefect, finite-size charge corrections, 39 runs: 2 to 3 s each on 4 vCPUs (AMD EPYC), summing to 80 s.", "Its runs, timed or not, include those on the perfect crystal, and the semilocal search for the defect's structures."]}}